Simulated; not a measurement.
{"formula": "C6H22B10Ge2", "space_group": "P2/c", "property": "effective masses", "method": {"name": "r²SCAN+rVV10 without spin–orbit coupling or phonons, as the bare bands' conductivity masses, averaged over each edge's carriers at 300 K", "program": "The DFT code and BoltzTraP2 26.3.1"}, "notes": ["A carrier's mass is the harmonic mean over directions.", "The distance to the next band is the least at one k-point, among the states within 0.1 eV of the edge.", "A density-of-states mass gives the effective density of states at 300 K, and can lie under the conductivity mass where a band isn't parabolic.", "Coordinates of k are in the reciprocal axes of the conventional cell.", "The remaining notes are on the crystal's structure and ground state.", "In a crystal of molecules, the gap in r²SCAN+rVV10 was typically 35 to 45% narrower than by G₀W₀ in our tests."], "caution": "Some of these results are doubtful; see the notes after them.", "structure": {"cell": {"a": 6.667, "b": 8.567, "c": 13.669, "beta": 112.08}, "sites": [["Ge", "4g", 0.0122, 0.222, 0.3413], ["B", "4g", 0.0084, 0.2249, 0.8164], ["B", "4g", 0.1292, 0.3921, 0.6645], ["B", "4g", 0.1566, 0.3923, 0.8801], ["B", "4g", 0.2287, 0.5051, 0.2857], ["B", "4g", 0.2334, 0.2889, 0.7866], ["C", "4g", 0.0079, 0.4547, 0.3131], ["C", "4g", 0.2423, 0.1635, 0.13], ["C", "4g", 0.2846, 0.1659, 0.4532], ["H", "4g", 0.0144, 0.1079, 0.8642], ["H", "4g", 0.2186, 0.409, 0.6048], ["H", "4g", 0.1975, 0.1452, 0.0455], ["H", "4g", 0.3115, 0.0562, 0.172], ["H", "4g", 0.2655, 0.4098, 0.9707], ["H", "4g", 0.3503, 0.0611, 0.4311], ["H", "4g", 0.2577, 0.1437, 0.5258], ["H", "4g", 0.3631, 0.2558, 0.1562], ["H", "4g", 0.3758, 0.4168, 0.3091], ["H", "4g", 0.3994, 0.2194, 0.8128], ["H", "4g", 0.4012, 0.2606, 0.4668]], "relaxed_in": "r²SCAN+rVV10", "starting_structure": "a measured one from the Crystallography Open Database"}, "values": {"electron_mass_mₑ": 2.8, "electron_masses_by_direction_mₑ": {"at 2° from c": 1.7, "along b": 2.6, "at 2° from the normal to the bc plane": 8.0}, "electron_density_of_states_mass_mₑ": 3.6, "effective_density_of_conduction_states_at_300_K_per_cm3": 1.7e+20, "conduction_bottom_at": "near k = (0.5, 0.5, −0.39)", "distance_to_the_next_conduction_band_eV": 0.0, "hole_mass_mₑ": 5.3, "hole_masses_by_direction_mₑ": {"along b": 2.9, "at 10° from the normal to the ab plane": 7.4, "at 10° from a": 12}, "hole_density_of_states_mass_mₑ": 4.7, "effective_density_of_valence_states_at_300_K_per_cm3": 2.5e+20, "valence_top_at": "zone-boundary point k = (0.5, 0.5, 0)", "distance_to_the_next_valence_band_eV": 0.0}, "ground_state": {"method": "r²SCAN+rVV10", "program": "dft", "energy_above_hull_meV_per_atom": 78, "magnetic_order": "none"}, "notes_on_the_results": {"notes": ["The remaining notes are on the crystal's structure and ground state.", "Its volume ends 9% smaller than in the measured structure from which it began. The calculation leaves out thermal and zero-point expansion."], "on_the_method": {"known_error": "We have no test on crystals of molecules or on bands as narrow as its holes', whose masses depend strongly on the functional, and whose real carriers often hop as small polarons."}}, "run_times": {"this_property": ["r²SCAN+rVV10 single point with band energies, 7 runs (80 atoms, 18 k-points): from 10 s (bands at 1 k-point) to 2.3 min (bands at 320 k-points) on 16 vCPUs (Intel Xeon), summing to 8.3 min.", "BoltzTraP2, band interpolation and Boltzmann transport (80 atoms, 9 bands, 549 irreducible k-points): 18 s on 4 vCPUs (Intel Xeon).", "Together these used 2.2 vCPU-hours."]}}